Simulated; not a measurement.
{"material": "amorphous Nb₄₅Te₅₅ oxide", "family": "optical oxide films and glasses", "design": {"base": "Te", "second": "Nb", "second_percent": 45, "third": null, "third_percent": 0, "fourth": null, "fourth_percent": 0}, "nominal_atomic_percent": {"Nb": 13.95, "O": 68.99, "Te": 17.05}, "method": "One cell of this glass, which learned potentials quenched from the melt and DFT then relaxed. One cell's values scatter about the glass's. Springs kept the hot anions from pairing. So fast a quench leaves more disorder than a real glass has, and the composition may really crystallise or unmix. VASP then calculated the cells in r²SCAN+rVV10 at one k-point, without spin. A cell counts as relaxed if no force is over 0.15 eV/Å. A learned potential proposes how the ions follow a strain or a field, and directions in which it slides are pinned. That can leave one cell's modulus a fifth too high. The moduli are Voigt's averages, an upper bound. Neighbours are counted within 1.32 times the cation's usual distance to its three nearest anions, and their means are over the cations. The mean bond length averages each kind of bond's median. The formation energy is from the elements' crystals and molecules, whose runs had their own cutoff and k-meshes, with no correction. The electrons' responses are plain r²SCAN's. The spectrum is of independent electrons on a finer mesh, with the empty bands raised by HSE06's shift. Tauc's line is fitted where α is 30,000 to 200,000 per cm, and no gap is given where it ends well below the cells' lowest transitions. The index is at 633 nm, from ε∞ in a finite field, with that spectrum's dispersion.", "check_against_measurements": {"summary": "Against measurements on dense films and bulk glasses of oxides and oxynitrides, this method's mean error, and its root-mean-square error in a change, were: density 1% low and 5% (45 cases); Young's modulus 18% low and 21% (29 cases); index 1% high and 3% (34 cases); dielectric constant κ 3% low and 37% (76 cases); Tauc gap 13% low and 23% (31 cases, and 1 with no value). Over amorphous materials of all sorts, they were 1% high and 2% for 50 bond lengths, and 1% high and 13% for 53 coordination numbers. No formation energy or thermal conductivity was compared.", "properties": {"density": {"bar": "met", "least_change_taken_as_resolved": "12%"}, "Young's modulus": {"bar": "missed, with an error in a change of 21% (23% among films), against a bar of 11% and 64% for predicting no change", "least_change_taken_as_resolved": "26%"}, "refractive index": {"bar": "missed, with an error in a change of 4.1% among films, against a bar of 3.5% and 19% for predicting no change", "least_change_taken_as_resolved": "7%"}, "dielectric constant κ": {"bar": "missed, with an error in a change of 37% (45% among films), against a bar of 15% and 90% for predicting no change", "least_change_taken_as_resolved": "57%"}, "Tauc gap": {"bar": "missed, with an error in a change of 23%, against a bar of 9% and 39% for predicting no change", "least_change_taken_as_resolved": "26%"}, "mean bond length": {"bar": "missed, with an error in a change of 2.7% among films, against a bar of 2% and 22% for predicting no change", "least_change_taken_as_resolved": "4%"}, "mean coordination number": {"bar": "missed, with an error in a change of 13% (15% among films), against a bar of 10% and 69% for predicting no change", "least_change_taken_as_resolved": "17%"}}}, "atoms_in_the_cell": {"Nb": 14, "O": 69, "Te": 17}, "density_g_per_cm3": 5.257, "youngs_modulus_gpa": 65.222, "mean_coordination": 4.903, "mean_bond_length_angstrom": 1.968, "formation_energy_ev_per_atom": -1.961, "static_dielectric_constant": 29.707, "refractive_index": 2.247, "tauc_gap_ev": 3.721, "bulk_modulus_gpa": 45.885, "shear_modulus_gpa": 25.819, "electronic_dielectric_constant": 4.751, "hse06_gap_between_levels_at_gamma_ev": 3.704, "failures": [], "structure_from_the_learned_potential": {"cubic_cell_side_angstrom": 11.298, "positions_angstrom": {"Nb": [[9.685, 8.045, 11.005], [7.287, 7.431, 8.641], [4.548, 5.48, 1.966], [10.898, 3.667, 7.526], [5.143, 11.116, 2.264], [1.047, 7.588, 1.426], [3.261, 2.23, 3.321], [10.05, 6.827, 3.687], [10.099, 7.557, 7.153], [5.212, 6.049, 6.13], [3.16, 10.315, 5.251], [1.754, 10.867, 1.337], [8.997, 4.661, 10.539], [9.198, 0.288, 2.866]], "O": [[5.903, 6.39, 7.874], [6.062, 10.176, 3.515], [7.415, 3.253, 10.515], [3.646, 10.327, 1.467], [1.433, 11.055, 10.912], [8.284, 7.604, 3.518], [10.366, 7.472, 1.779], [10.66, 4.853, 2.918], [10.577, 3.557, 0.047], [5.718, 7.688, 5.544], [1.355, 10.811, 4.48], [4.389, 3.61, 9.418], [2.925, 6.791, 2.429], [7.802, 1.29, 3.346], [0.119, 2.012, 7.822], [8.094, 7.711, 0.711], [4.928, 10.259, 5.991], [1.999, 3.517, 10.808], [6.648, 9.28, 7.786], [7.858, 1.245, 8.761], [4.242, 5.81, 4.34], [10.981, 11.259, 1.527], [9.589, 3.839, 8.925], [6.48, 3.918, 3.218], [5.578, 1.435, 10.111], [8.545, 9.924, 2.358], [3.263, 3.93, 2.553], [3.753, 7.555, 9.198], [1.319, 7.104, 8.339], [3.277, 8.696, 4.214], [5.388, 4.064, 0.846], [2.826, 1.424, 9.128], [8.892, 1.179, 0.959], [5.003, 1.687, 2.257], [1.26, 9.262, 2.262], [5.14, 1.691, 7.429], [1.886, 2.198, 4.562], [0.144, 8.498, 11.139], [9.146, 5.528, 4.763], [7.311, 0.263, 6.196], [5.953, 6.545, 2.263], [2.463, 8.976, 6.649], [4.375, 10.039, 10.002], [8.995, 2.516, 6.5], [7.732, 5.859, 9.648], [10.763, 1.894, 3.454], [10.482, 7.796, 5.271], [4.51, 2.715, 4.833], [3.472, 5.76, 7.008], [10.428, 5.852, 7.392], [11.229, 9.137, 7.716], [9.272, 10.076, 10.832], [0.744, 6.977, 3.384], [10.062, 6.167, 10.716], [8.236, 7.508, 6.881], [8.246, 4.544, 1.123], [2.407, 8.248, 0.091], [2.719, 0.368, 6.685], [9.219, 7.998, 9.096], [1.072, 5.728, 0.711], [4.025, 6.09, 0.275], [6.235, 10.648, 0.694], [2.179, 1.353, 1.944], [11.065, 3.782, 5.531], [6.572, 8.467, 10.09], [1.308, 4.438, 7.983], [9.972, 11.079, 4.569], [3.79, 0.215, 3.881], [6.318, 4.523, 5.868]], "Te": [[8.835, 0.781, 7.176], [2.557, 6.917, 4.32], [6.396, 2.892, 4.818], [6.192, 10.464, 10.025], [9.729, 3.755, 4.169], [6.395, 2.688, 8.895], [7.208, 8.436, 2.213], [0.269, 0.971, 5.013], [0.815, 3.905, 1.051], [10.185, 0.407, 11.116], [3.591, 2.369, 10.631], [3.286, 2.035, 7.337], [6.676, 9.558, 5.895], [1.725, 9.016, 8.367], [4.214, 8.036, 10.988], [6.978, 3.12, 1.289], [2.623, 5.706, 8.741]]}}, "structure_relaxed_by_dft": {"cubic_cell_side_angstrom": 11.305, "positions_angstrom": {"Nb": [[9.996, 7.957, 11.043], [7.463, 7.585, 8.683], [4.524, 5.504, 2.118], [10.835, 3.626, 7.421], [5.495, 11.269, 2.457], [1.237, 7.472, 1.519], [3.16, 2.206, 3.308], [10.047, 6.798, 3.662], [10.218, 7.512, 7.159], [5.219, 6.105, 6.336], [3.216, 10.362, 5.303], [2.013, 10.629, 1.352], [9.019, 4.665, 10.457], [9.17, 0.178, 2.608]], "O": [[5.92, 6.572, 8.003], [6.036, 9.895, 3.533], [7.367, 3.257, 10.497], [3.943, 10.667, 1.569], [1.486, 10.901, 10.951], [8.286, 7.544, 3.356], [10.523, 7.494, 1.729], [10.559, 4.803, 2.863], [10.432, 3.537, 0.191], [5.758, 7.697, 5.607], [1.419, 10.799, 4.514], [4.084, 3.691, 9.42], [2.928, 6.78, 2.602], [7.505, 0.809, 3.02], [0.296, 2.041, 7.658], [8.305, 7.543, 0.585], [4.991, 10.215, 6.042], [1.728, 3.444, 10.851], [6.793, 9.349, 7.753], [7.509, 1.367, 8.595], [4.21, 5.882, 4.465], [11.218, 0.036, 1.548], [9.63, 3.699, 8.933], [6.119, 4.272, 3.178], [5.41, 1.59, 10.176], [8.737, 9.767, 2.119], [3.194, 3.919, 2.539], [3.414, 7.628, 9.358], [1.18, 7.152, 8.185], [3.244, 8.725, 4.265], [5.31, 4.187, 0.738], [2.694, 1.422, 9.209], [9.064, 0.989, 0.764], [5.076, 1.864, 2.582], [1.179, 9.232, 2.321], [4.938, 1.801, 7.509], [1.724, 2.118, 4.525], [0.564, 8.036, 11.033], [9.137, 5.527, 4.731], [7.35, 0.323, 5.996], [5.871, 6.708, 2.142], [2.559, 8.95, 6.716], [4.45, 9.984, 10.133], [9.008, 2.558, 6.517], [7.828, 5.881, 9.556], [10.536, 1.938, 3.434], [10.471, 7.752, 5.258], [4.23, 2.922, 4.955], [3.47, 5.798, 7.169], [10.414, 5.754, 7.34], [11.249, 9.218, 7.58], [9.871, 9.944, 10.8], [0.754, 6.883, 3.46], [10.214, 6.068, 10.599], [8.336, 7.526, 6.92], [8.134, 4.738, 1.022], [2.762, 8.616, 0.61], [2.69, 0.31, 6.783], [9.394, 7.96, 9.11], [1.057, 5.621, 0.901], [3.804, 6.141, 0.415], [6.4, 10.787, 0.74], [2.255, 1.219, 1.975], [10.979, 3.746, 5.435], [6.827, 8.68, 10.14], [1.29, 4.424, 7.871], [10.079, 10.942, 4.236], [3.937, 0.274, 4.028], [6.215, 4.518, 5.955]], "Te": [[8.666, 0.849, 7.19], [2.547, 6.959, 4.499], [6.061, 3.086, 4.647], [6.209, 10.58, 10.13], [9.616, 3.709, 4.126], [6.123, 2.785, 8.864], [7.305, 8.359, 1.966], [0.168, 0.866, 4.908], [0.666, 3.816, 1.191], [10.604, 0.363, 11.09], [3.403, 2.44, 10.688], [3.035, 2.039, 7.402], [6.71, 9.504, 5.839], [1.689, 9.05, 8.347], [4.271, 7.955, 11.014], [6.922, 3.294, 1.122], [2.389, 5.699, 8.763]]}}, "run_times": ["melt and quench on the learned potential PET-MAD-S 1.6 (with VASP's single points, to correct its pressure), 6 runs (100 atoms): 7,843 to 10,471 s each on 4 vCPUs (AMD EPYC).", "r²SCAN+rVV10 relaxation in VASP, 6 runs (100 atoms): 884 to 2,819 s each on 16 vCPUs (AMD EPYC).", "r²SCAN response to a field in VASP, 4 runs (100 atoms): 1,398 to 3,571 s each on 16 vCPUs (AMD EPYC, Intel Xeon).", "r²SCAN+rVV10 force constants in VASP, 4 runs (100 atoms): 733 to 999 s each on 16 vCPUs (AMD EPYC).", "r²SCAN+rVV10 elastic constants in VASP, 5 runs (100 atoms): 1,028 to 1,475 s each on 16 vCPUs (AMD EPYC, Intel Xeon).", "HSE06 levels in VASP, 4 runs (100 atoms): 266 to 352 s each on 16 vCPUs (AMD EPYC, Intel Xeon).", "r²SCAN optical spectrum in VASP, 4 runs (100 atoms): 853 to 1,168 s each on 16 vCPUs (AMD EPYC).", "r²SCAN response to a field in VASP (again, by damped steps, as the Born charges had missed their sum rule) (100 atoms): 6,060 s on 16 vCPUs (AMD EPYC).", "r²SCAN+rVV10 elastic constants in VASP, with no result: 1,831 s on 16 vCPUs (AMD EPYC)."]}